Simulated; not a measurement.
{"formula": "K2Al2O3F2", "space_group": "C2/m", "property": "orbital make-up of the electronic states", "method": {"name": "r²SCAN, with Löwdin's projections of the states", "program": "our DFT code", "known_error": "In our tests on 61 crystals, our DFT code and VASP agreed within 0.05 eV on a centre and 1 point on a share nine times in ten, but another choice of orbitals often changes a share by 10 to 60% of itself, and typically moves a centre by 0.1 eV, or by 0.3 for an early metal's d and 0.7 for a metal's p."}, "notes": ["Our DFT code projects the states on free atoms' orbitals, made orthogonal by Löwdin's method, and our own script averages over energy, so counts and shares are approximate.", "A shell's centre is the mean energy of the middle 80% of its filled states, over all its element's atoms, and its marks are the means around their 10% and 90% points. Its count includes its share of the bonds, so a formally empty shell has one too.", "What a shell has below the lowest energy that is counted, as in the 2s bands of N, O and F, is left out, so its count can be short.", "Energies are from the valence-band top, and states are counted down to −12 eV, or −17 for K 3p. A shell may have gaps between its marks, so its centre is a mean and needn't be a level. Weight in a distant band can pull a mark far out, and the centre too.", "The shares of the highest filled and the lowest empty state are means over any states that are degenerate with them. Those within 0.3 eV can differ, since a flatter band nearby can outweigh that state.", "The remaining notes are on the crystal's structure and ground state.", "The gap in r²SCAN is typically 20 to 30% too narrow, by our tests."], "caution": "Some of these results are doubtful; see the notes after them.", "structure": {"cell": {"a": 11.251, "b": 8.147, "c": 6.087, "beta": 91.72}, "sites": [["K", "4i", 0.1002, 0, 0.7421], ["K", "4i", 0.3387, 0, 0.3311], ["Al", "8j", 0.1257, 0.2982, 0.1468], ["O", "4e", 0.25, 0.25, 0], ["O", "4g", 0, 0.2363, 0], ["O", "4i", 0.3762, 0, 0.7646], ["F", "8j", 0.1318, 0.1834, 0.388]], "relaxed_in": "r²SCAN", "starting_structure": "a calculated one from the Materials Project"}, "values": {"filled_shells": {"K 3p": {"electrons_per_atom": 6.0, "centre_eV": -11.68, "lower_mark_eV": -11.9, "upper_mark_eV": -11.4}, "Al 3p": {"electrons_per_atom": 0.7, "centre_eV": -3.02, "lower_mark_eV": -5.2, "upper_mark_eV": -1.2}, "O 2p": {"electrons_per_atom": 5.3, "centre_eV": -1.78, "lower_mark_eV": -4.3, "upper_mark_eV": -0.4}, "F 2p": {"electrons_per_atom": 5.7, "centre_eV": -3.81, "lower_mark_eV": -5.1, "upper_mark_eV": -2.7}}, "shares_within_0.3_eV_of_the_valence_band_top_percent": {"O 2p": 97, "Al 3p": 1, "F 2p": 1, "the rest": 2}, "shares_within_0.3_eV_of_the_conduction_band_bottom_percent": {"O 2p": 1, "Al 3p": 1, "the rest": 97}, "shares_of_the_highest_filled_state_percent": {"O 2p": 98, "F 2p": 1, "the rest": 1}, "shares_of_the_lowest_empty_state_percent": {"the rest": 100}}, "ground_state": {"method": "r²SCAN", "program": "our DFT code", "energy_above_hull_meV_per_atom": 23, "magnetic_order": "none"}, "notes_on_the_results": {"notes": ["The highest energy at which K 3p holds most of the states is −11.37 eV, and the next band begins 5.50 eV above that.", "The rest of the states lies in shells that aren't named, such as most elements' outer s, or in no orbital, as between the atoms. At the conduction-band bottom it is so large that the named shells are a poor description. Most metals' empty p shells aren't projected on, so their neighbours' counts and shares take in part of that weight."]}, "run_times": {"this_property": ["Our DFT code, r²SCAN single point with density of states (18 atoms, 4×4×4 k-mesh, 9×9×9 k-mesh for the density of states): 22 s on 16 vCPUs (AMD EPYC)."]}}